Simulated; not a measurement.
{"formula": "Cu3GaAl2Se6", "space_group": "C2", "property": "point defect", "of": {"defect": "Ga on Al's site", "site": ["Al", "2a", 0, 0.5005, 0]}, "method": {"name": "HSE06 supercell at one k-point, with the atoms held where r²SCAN left them after a search in PBEsol, and corrected for its size", "program": "VASP 6.6.1, with our DFT code for the band gap and the permittivities, and pydefect 0.10.1 for the correction", "known_error": "This sort of defect wasn't checked systematically, but donors' levels deeper than 0.1 eV were 0.3 eV from measured ones on average, and anion vacancies' 0.5 eV."}, "notes": ["VASP then ran HSE06 on one of the defect's structures and on the perfect cell, with the atoms held. Those are the states that were stable in r²SCAN or might become so, and the hybrid hasn't tested any other charge. The valence-band top is the perfect cell's highest level, moved by r²SCAN's step from its k-point to the true top, and the gap of 1.9 eV is HSE06's by our DFT code.", "An electron that might trap itself beside it wasn't sought. Only the nearest neighbours are listed, so longer bonds may be left out.", "The remaining notes are on the crystal's structure and ground state.", "r²SCAN puts Cu's and Ag's filled d levels too high, so such a compound's gap is typically 0.6 to 1.1 eV too narrow, and can close."], "values": {"host_band_gap_eV": 1.91, "stable_charges": [0], "transition_levels": []}, "structure": {"cell": {"a": 7.919, "b": 11.061, "c": 12.521, "beta": 108.43}, "sites": [["Cu", "2a", 0, 0, 0], ["Cu", "2b", 0, 0.2517, 0.5], ["Cu", "4c", 0.1665, 0.5008, 0.3336], ["Cu", "4c", 0.1666, 0.75, 0.8328], ["Ga", "4c", 0.1668, 0.2505, 0.8337], ["Al", "2a", 0, 0.5005, 0], ["Al", "2b", 0, 0.7507, 0.5], ["Al", "4c", 0.1669, 1.0006, 0.3334], ["Se", "4c", 0.0822, 0.6245, 0.1665], ["Se", "4c", 0.0814, 0.8758, 0.6656], ["Se", "4c", 0.0834, 0.3765, 0.6662], ["Se", "4c", 0.0845, 0.1244, 0.1669], ["Se", "4c", 0.25, 0.3762, 0.0013], ["Se", "4c", 0.2495, 0.626, 0.5011]], "relaxed_in": "r²SCAN", "starting_structure": "a guess, made by putting other elements into another crystal's structure, and relaxing or resizing it with learned potentials"}, "ground_state": {"method": "r²SCAN", "program": "our DFT code", "energy_above_hull_meV_per_atom": 1, "magnetic_order": "none"}, "notes_on_the_results": {"notes": ["Charges from +2 to −2 were calculated, in a supercell of 72 atoms whose images lie 11.1 Å apart. There, at one mean-value k-point, away from Γ, VASP relaxed 16 defect structures with PBEsol, and then, with r²SCAN, the best at each charge that the defect held. A relaxation stops, often at its first step in the second functional, once it is predicted to gain under 4 meV more in the first or 8 meV in the second, and that gain is counted. One that runs out of steps may have up to 50 meV left. The size correction (after Kumagai and Oba) uses a static permittivity of 9.6 to 10.1 by axis. Of three sites it is on the one that is lowest at a charge of 0, by 0.01 and 0.01 eV in PBEsol. Its other charges were started only there, and on another site its levels may differ.", "The defect is neutral at every Fermi level, with no level found in the gap. No positive state was found to be stable in the gap. No negative state was found to be stable in the gap.", "Counting from the valence-band top, the study from r²SCAN's energies, in the same gap, has no level in the gap.", "At a charge of 0, it has 4 Se at 2.43 Å, where Al had 4 Se at 2.41 Å."]}, "run_times": {"this_property": ["Our DFT code, r²SCAN single point (24 atoms, 24 k-points): 23 s on 4 vCPUs (AMD EPYC).", "Our DFT code, HSE06 single point with band energies (24 atoms, 45 k-points, bands at 1 k-point): 8.0 min on 32 vCPUs (AMD EPYC).", "Our DFT code, r²SCAN single point with band energies (24 atoms, 45 k-points, bands at 4 k-points): 18 s on 16 vCPUs (AMD EPYC).", "Our DFT code, r²SCAN DFPT Γ-point phonons, permittivity and Born charges with their ground state (24 atoms, 45 k-points, 192-point k-mesh for the density and further k-points of its own for the field's response): 12 min on 16 vCPUs (AMD EPYC).", "pydefect, finite-size charge corrections, 14 runs: 2 to 4 s each on 4 vCPUs, summing to 45 s.", "Its runs, timed or not, include those on the perfect crystal, and the semilocal search for the defect's structures."]}}